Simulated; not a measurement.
{"what": "Modifying a surface, as before an etch: added O, on bare Ag(100)", "coverage": "1 O atom in the cell, which is 0.8 per nm², or 1/16 for each (1×1) cell of the unreconstructed face", "series": "The coverage changes, through 1, 4, 8, 12, 16, 24 and 32 in the cell.", "method": "Plane-wave PAW DFT in our DFT code, with a smooth cutoff centred on 570 eV, a Γ-centred 3×3 mesh, a dipole correction, and Gaussian smearing of 0.2 eV, extrapolated to zero. Slabs and gases were relaxed in r²SCAN+rVV10. RPBE and rev-vdW-DF2 are single points on the r²SCAN+rVV10 structures and lattice, and of those only rev-vdW-DF2 has dispersion. The cell keeps the untreated lattice, so a modified layer can be strained. Energies have no zero-point, thermal or spin–orbit terms, and none is a barrier. Each slab's energy had a search for lower electronic states, spin-polarised ones included. Each gas is the lowest of a few shapes, in each functional's own lowest spin, which needn't be the measured ground state.", "starting_surface": "Ag₈₀, over 132.9 Å². The slab was cut from the bulk crystal, with 5 atomic layers. The lowest 2 are held at the bulk's places.", "search": "Basin hopping with short anneals, on the learned potentials PET-MAD-XS and PET-MAD-S (1.6), which have no spin, tried 5,809 structures, with the added atoms on the surface, in its bonds and beneath it. The lowest structures with other added elements were also tried here, first on a learned potential. The surface's own atoms could move, but none was added or lost. A structure didn't count if a molecule had come off, if two like added atoms had bonded, if one lay among the held atoms, or if it stood over 6 Å above the starting top. DFT calculated 2 of them and relaxed 2, with PET-MAD-S choosing the optimiser's steps. DFT ranked them without spin, apart from the few that had a search for lower states. The lowest in this cell needn't be the real surface's form, nor one that it can reach.", "known_errors": "This kind's check against measurements passed for structures, and missed for energies and levels. In r²SCAN+rVV10, 25 bond lengths of adatoms on metals, Si and Ge were off by a mean 1.3% (0.03 Å), and the commonest site was right in all 30 layers, though for I on Ni(100) the lowest structure was a rebuilt one, and not the measured overlayer. It overbound H, O, Cl and I on metals by a mean 12% of the bond to the free atom (0.41 eV in 14 cases, against a mark of 8%), and by 28% in the four with a halogen. On those 14, rev-vdW-DF2 erred by 12% and RPBE by 5%. They take the lowest calculated coverage, which can be below the measured one. In r²SCAN+rVV10, eight changes of a work function, ionisation energy or electron affinity were off by a mean 38% (0.51 eV, against a mark of 25%), and 11 of 12 measured signs were right. The largest error was 87% (2.6 eV), for O on diamond, where the search found a rebuilt layer that the real surface needn't have. Against nine measured enthalpies of reactions among main-group gases, the bare electronic energies were off by a mean 2% (0.16 eV) in r²SCAN+rVV10, 8% in RPBE, 5% in rev-vdW-DF2 and 2% in HSE06. Against four of tungsten's fluorides, which also lack spin–orbit coupling, r²SCAN+rVV10 overbound by a mean 7% (0.9 eV). Removal energies haven't been checked against measurements, and aren't etch rates. They can jump by several eV between coverages, with how well the hole heals. Of about 1,600 whose remaining atoms another calculation also reached, a fifth were over 10% lower with the rest in its lowest known form. RPBE's removal energies can be far below the others'. In one test each on Si, TiN and HfO₂, relaxing the slabs in RPBE at its own volume raised them by 1, 5 and 19% (up to 0.65 eV), which closed under a fifth of that difference. A second search, twice as hard and from another seed, ended over 0.05 eV a cell above or below the first in 3 of 78 plain overlayers, and in 33 of 76 rebuilt layers. Those 33 differed by a median 3% of the mean reaction energy (0.04 eV), and four by over 10%. On the same structures and one k-point, VASP differed from our DFT code by a mean 0.7% in both 173 reaction energies (0.01 eV) and 100 removal energies (0.03 eV).", "lowest_structure_in_r²SCAN+rVV10": "The added atoms lie on the surface, and break none of its back bonds.", "reaction_energies_eV (negative is downhill)": [{"reaction": "1/2 O₂(g) → O(surface)", "mean_from_the_starting_surface": {"r²SCAN+rVV10": -1.01, "rev-vdW-DF2": -0.79}, "methods_on_its_sign": "they agree"}, {"reaction": "O(g) → O(surface)", "mean_from_the_starting_surface": {"r²SCAN+rVV10": -3.85, "rev-vdW-DF2": -3.87}, "methods_on_its_sign": "they agree"}, {"reaction": "H₂O(g) → O(surface) + H₂(g)", "mean_from_the_starting_surface": {"r²SCAN+rVV10": 1.47, "rev-vdW-DF2": 1.63}, "methods_on_its_sign": "they agree"}], "taking_off_an_atom": {"about": "The energy to take one atom of the surface into the gas, alone or with ligands from within 5 Å. PET-MAD-S ranked up to 12 unlike atoms that have enough within that reach, mostly with only their own and the nearest others, and DFT relaxed what the easiest of those left behind. That had no further search, so each value is an upper bound on its reaction's energy in this cell. A lone atom was taken from a modified site. Bonds and moves are net changes, since a like atom can drop into the hole. Only these products were tried.", "from_this_surface": [{"leaves_as": "Ag(g)", "its_unpaired_electrons_in_r²SCAN+rVV10": 1, "energy_eV": {"r²SCAN+rVV10": 3.75, "RPBE": 2.36, "rev-vdW-DF2": 3.26}, "methods_on_the_sign": "they agree", "bonds_cut": {"Ag–Ag": 8, "Ag–O": 1}, "net_bonds_gained_by_the_rest": {"Ag–O": 1}, "atoms_tried": 1, "largest_move_of_the_rest_Å": 0.34}, {"leaves_as": "AgO(g)", "its_unpaired_electrons_in_r²SCAN+rVV10": 1, "energy_eV": {"r²SCAN+rVV10": 5.26, "RPBE": 3.38, "rev-vdW-DF2": 4.71}, "methods_on_the_sign": "they agree", "bonds_cut": {"Ag–Ag": 8, "Ag–O": 4}, "its_ligands": "It had none of its 1 ligand, and took 1 from other atoms.", "atoms_tried": 2, "largest_move_of_the_rest_Å": 0.13}], "from_the_starting_surface": [{"leaves_as": "Ag(g)", "its_unpaired_electrons_in_r²SCAN+rVV10": 1, "energy_eV": {"r²SCAN+rVV10": 3.69, "RPBE": 2.36, "rev-vdW-DF2": 3.23}, "methods_on_the_sign": "they agree", "bonds_cut": {"Ag–Ag": 8}, "atoms_tried": 1, "largest_move_of_the_rest_Å": 0.04}]}, "the_modified_layer": {"about": "All in r²SCAN+rVV10, as means over each group. For the surface's own atoms, two numbers are the values before and after the modification. Bonds are judged by distance. A back bond joins two of the starting surface's atoms, other than H and terminal groups, and counts as broken once it's 25% longer or another atom has gone into it. ICOHP (more negative for a stronger covalent bond, and not a bond energy) and the bond order ICOBI come from our DFT code's own, still provisional projection, and compare only between bonds of the same elements. Bader's charges are left out where their basins are in doubt. Löwdin's depend on the projection, and show only trends.", "added_atoms": [{"atoms": "1 O, bonded to 4 Ag", "height_over_those_Å": 0.68, "Bader_charge_e": -1.01, "Löwdin_charge_e": -1.05, "O–Ag": {"length_Å": 2.223, "ICOHP_eV": -1.33, "ICOBI": 0.21}}], "lowest_and_highest_added_atom_over_the_starting_top_Å": [0.72, 0.72], "mean_distance_to_the_nearest_like_added_atom_Å": {"O": 11.53}, "the_surface's_atoms": [{"atoms": "4 Ag, bonded to 1 O of the added atoms", "rise_Å": 0.04, "Bader_charge_e": [-0.02, 0.18], "change_of_Löwdin_charge_e": 0.22, "back_bonds_an_atom": {"before": 8.0, "kept": 8.0}, "kept_back_bonds": {"to": "Ag", "length_Å": [2.87, 2.905], "ICOHP_eV": [-0.65, -0.58], "ICOBI": [0.105, 0.092]}}], "broken_back_bonds_in_the_cell": 0}, "levels_eV": {"work_function_before_and_after": {"r²SCAN+rVV10": [4.28, 4.43], "RPBE": [4.05, 4.2], "rev-vdW-DF2": [4.53, 4.68]}, "its_change": {"r²SCAN+rVV10": 0.16, "RPBE": 0.15, "rev-vdW-DF2": 0.15}}, "other_structures": {"others_that_r²SCAN+rVV10_relaxed_to_within_0.01_to_0.2_eV_a_cell": 0, "some_with_other_sites_or_bonds (which needn't be the next lowest)": [{"r²SCAN+rVV10_energy_above_this_one_eV_a_cell": 0.53, "added_atoms": "1 O bonded to 5 Ag. Broken bonds of the surface's own: 8. New ones: 8."}]}, "structure": {"about": "Relaxed in r²SCAN+rVV10, in Cartesian Å, and without its 48 deepest atoms.", "cell": [[11.53, 0.0, 0.0], [0.0, 11.53, 0.0], [0.0, 0.0, 28.0]], "added": ["O 2.88 2.88 10.85"], "others": ["Ag 1.39 4.38 10.17", "Ag 1.39 1.39 10.17", "Ag 4.38 4.38 10.17", "Ag 4.38 1.39 10.17", "Ag 7.21 7.21 10.12", "Ag 10.09 7.21 10.12", "Ag 10.09 10.09 10.12", "Ag 7.21 10.09 10.12", "Ag 10.07 1.44 10.11", "Ag 10.07 4.33 10.11", "Ag 1.44 10.07 10.11", "Ag 7.22 1.44 10.11", "Ag 7.22 4.33 10.11", "Ag 1.44 7.22 10.11", "Ag 4.33 7.22 10.11", "Ag 4.33 10.07 10.11", "Ag 5.75 5.75 8.13", "Ag 5.75 0.01 8.13", "Ag 0.01 5.75 8.13", "Ag 0.01 0.01 8.13", "Ag 8.65 8.65 8.13", "Ag 2.88 0.01 8.12", "Ag 2.88 5.75 8.12", "Ag 5.75 2.88 8.12", "Ag 0.01 2.88 8.12", "Ag 2.88 8.65 8.11", "Ag 8.65 2.88 8.11", "Ag 8.65 5.78 8.10", "Ag 5.78 8.65 8.10", "Ag 11.52 8.65 8.10", "Ag 8.65 11.52 8.10", "Ag 2.88 2.88 8.08"]}, "run_times": ["r²SCAN+rVV10 relaxation of the starting surface in our DFT code, with other functionals' single points (80 atoms): 1,541 s on 16 vCPUs (AMD EPYC).", "r²SCAN+rVV10 relaxations of a gas in our DFT code, with other functionals' single points, 6 runs (1 to 3 atoms): 29 to 800 s each on 8 vCPUs (AMD EPYC, Intel Xeon).", "relaxations with the treatment undone, on the learned potential PET-MAD-S (1.6): 25 s on 32 vCPUs (AMD EPYC 9755).", "r²SCAN+rVV10 relaxations of the surfaces that products leave behind, in our DFT code, with other functionals' single points, 2 runs (79 to 80 atoms): 731 to 3,357 s each on 32 vCPUs (AMD EPYC, AMD EPYC 9755).", "basin hopping on the learned potentials PET-MAD-XS and PET-MAD-S (1.6), 2 runs (81 atoms): 649 to 942 s each on 16 vCPUs (AMD EPYC).", "r²SCAN+rVV10 relaxations of a coverage's candidates in our DFT code, with other functionals' single points (81 atoms): 1,627 s on 32 vCPUs (AMD EPYC).", "relaxations with a learned potential, and not DFT, 2 runs (81 atoms): 1 s each on one shared H100."]}